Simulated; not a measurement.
{"material": "amorphous La₀.₆Al₀.₄O₁.₀₉N₀.₂₇ on GaN", "family": "amorphous insulators on GaN and silicon carbide", "design": {"channel": "GaN", "host": "La", "guest": "Al", "share": 0.4, "nitrogen": 0.2}, "what": "one periodic stack of amorphous La₀.₆Al₀.₄O₁.₀₉N₀.₂₇ and GaN(0001), with two interfaces", "formula": "Al18Ga120La28H18N134O57", "method": "Quenched from the melt with the learned potential PET-MAD, and partly relaxed in r²SCAN with the channel's inner planes held. The barriers use this stack's line-up, HSE06 edges for the channel, and dielectric-dependent PBE0 edges for the vibrating glass. The channel is two mirrored halves, whose backs are capped with hydrogen and face each other across a gap.", "check_against_measurements": {"summary": "Barriers for holes were compared with 18 photoemission values from three groups, mostly of simple oxides on GaN. A change of insulator within one group's values was 0.63 eV off, against 1.03 eV for predicting no change, but among the metal oxides alone it was hardly better than predicting no change. Barriers for electrons failed the same check (1.6 eV off, no better than no change), and oxynitrides, the interface's own dipole and the other properties are unchecked.", "properties": {"barrier for holes": {"bar": "missed, with an error in a change of 0.63 eV, where 0.5 was allowed and predicting no change gives 1.03", "least_change_taken_as_resolved": "0.65 eV"}}, "failed": {"barrier for electrons": "an error in a change of 1.63 eV, against a bar of 0.50 and 1.60 for predicting no change"}}, "known_limit": "Against 12 measured cases on GaN and SiC, ten of this method's conduction edges were within about 0.8 eV, as often high as low. MgO's was about 3 eV too low, and that of an oxide of Al and Ti 1.5 eV too high. So a change in the barrier for electrons between insulators was no better than predicting none.", "caveats": ["By our own rule, a cell is partly crystallised if its cations' strongest Bragg peak is over half a perfect crystal's. Glassy ones have 0.15 to 0.4 of it, and some lie between.", "The hybrid's gaps of these glasses can miss those of real films by about 2 eV either way. Silica's is 9.9 eV against a measured 8.9 (Afanas'ev and Stesmans, 2000), and MgO's barriers on GaN are 2.3 eV for holes and 0.1 for electrons, against a measured 1.2 and 2.8 (Supardan and colleagues, 2019)."], "against_photoemission": "This very pair wasn't compared. In the check's La₂O₃ on GaN, the barrier for holes is 0.97 eV below one group's measured value. Nitrogen moves the valence edge, and this design may miss by another amount.", "quench_ps": 13.8, "partly_crystallised": false, "strongest_bragg_peak_of_the_cations": 0.204, "barriers_ev": {"electrons": 1.546, "holes": -0.27}, "r2scan_gap_at_one_k_point_ev": 1.252, "largest_force_left_ev_angstrom": 0.097, "structure_from_learned_potential": {"lattice_angstrom": [[9.567, 5.524, 0.0], [-9.567, 5.524, 0.0], [0.0, 0.0, 47.907]], "sites_fractional": [["Ga", 0.0088, 0.501, 0.5889], ["Ga", 0.175, 0.8368, 0.5825], ["Ga", 0.0085, 0.0005, 0.5882], ["Ga", 0.1703, 0.3339, 0.5855], ["Ga", 0.337, 0.6704, 0.5844], ["Ga", 0.3416, 0.1773, 0.5871], ["Ga", 0.5061, 0.5069, 0.577], ["Ga", 0.6759, 0.8417, 0.5869], ["Ga", 0.5032, 0.0078, 0.5876], ["Ga", 0.6748, 0.3372, 0.5767], ["Ga", 0.8436, 0.6704, 0.585], ["Ga", 0.8418, 0.1692, 0.5861], ["N", 0.1705, 0.6661, 0.571], ["N", 0.3411, 0.0107, 0.5723], ["N", 0.1726, 0.1692, 0.5729], ["N", 0.3374, 0.5019, 0.5712], ["N", 0.5062, 0.8402, 0.5734], ["N", 0.5076, 0.3394, 0.5711], ["N", 0.6754, 0.6723, 0.5725], ["N", 0.8426, 0.0033, 0.5728], ["N", 0.6721, 0.1685, 0.5721], ["N", 0.8428, 0.5029, 0.5719], ["N", 0.0055, 0.8369, 0.5714], ["N", 0.0053, 0.3368, 0.5723], ["Ga", 0.1664, 0.6658, 0.5311], ["Ga", 0.3349, 0.0016, 0.5316], ["Ga", 0.1664, 0.1661, 0.5321], ["Ga", 0.3309, 0.4999, 0.5302], ["Ga", 0.5009, 0.8345, 0.5322], ["Ga", 0.4984, 0.3316, 0.5294], ["Ga", 0.6703, 0.6703, 0.5306], ["Ga", 0.8356, 0.0008, 0.5321], ["Ga", 0.6672, 0.1636, 0.5307], ["Ga", 0.8379, 0.503, 0.5306], ["Ga", 0.0013, 0.8354, 0.5312], ["Ga", 0.0003, 0.3342, 0.5319], ["N", 0.0, 0.5, 0.5181], ["N", 0.1667, 0.8333, 0.5181], ["N", 0.0, 0.0, 0.5181], ["N", 0.1667, 0.3333, 0.5181], ["N", 0.3333, 0.6667, 0.5181], ["N", 0.3333, 0.1667, 0.5181], ["N", 0.5, 0.5, 0.5181], ["N", 0.6667, 0.8333, 0.5181], ["N", 0.5, 0.0, 0.5181], ["N", 0.6667, 0.3333, 0.5181], ["N", 0.8333, 0.6667, 0.5181], ["N", 0.8333, 0.1667, 0.5181], ["Ga", 0.0, 0.5, 0.4772], ["Ga", 0.1667, 0.8333, 0.4772], ["Ga", 0.0, 0.0, 0.4772], ["Ga", 0.1667, 0.3333, 0.4772], ["Ga", 0.3333, 0.6667, 0.4772], ["Ga", 0.3333, 0.1667, 0.4772], ["Ga", 0.5, 0.5, 0.4772], ["Ga", 0.6667, 0.8333, 0.4772], ["Ga", 0.5, 0.0, 0.4772], ["Ga", 0.6667, 0.3333, 0.4772], ["Ga", 0.8333, 0.6667, 0.4772], ["Ga", 0.8333, 0.1667, 0.4772], ["N", 0.1667, 0.6667, 0.4639], ["N", 0.3333, 1.0, 0.4639], ["N", 0.1667, 0.1667, 0.4639], ["N", 0.3333, 0.5, 0.4639], ["N", 0.5, 0.8333, 0.4639], ["N", 0.5, 0.3333, 0.4639], ["N", 0.6667, 0.6667, 0.4639], ["N", 0.8333, 1.0, 0.4639], ["N", 0.6667, 0.1667, 0.4639], ["N", 0.8333, 0.5, 0.4639], ["N", 0.0, 0.8333, 0.4639], ["N", 1.0, 0.3333, 0.4639], ["Ga", 0.1667, 0.6667, 0.423], ["Ga", 0.3333, 1.0, 0.423], ["Ga", 0.1667, 0.1667, 0.423], ["Ga", 0.3333, 0.5, 0.423], ["Ga", 0.5, 0.8333, 0.423], ["Ga", 0.5, 0.3333, 0.423], ["Ga", 0.6667, 0.6667, 0.423], ["Ga", 0.8333, 1.0, 0.423], ["Ga", 0.6667, 0.1667, 0.423], ["Ga", 0.8333, 0.5, 0.423], ["Ga", 0.0, 0.8333, 0.423], ["Ga", 1.0, 0.3333, 0.423], ["N", 0.0, 0.5, 0.4097], ["N", 0.1667, 0.8333, 0.4097], ["N", 0.0, 0.0, 0.4097], ["N", 0.1667, 0.3333, 0.4097], ["N", 0.3333, 0.6667, 0.4097], ["N", 0.3333, 0.1667, 0.4097], ["N", 0.5, 0.5, 0.4097], ["N", 0.6667, 0.8333, 0.4097], ["N", 0.5, 0.0, 0.4097], ["N", 0.6667, 0.3333, 0.4097], ["N", 0.8333, 0.6667, 0.4097], ["N", 0.8333, 0.1667, 0.4097], ["Ga", 0.0, 0.5, 0.3688], ["Ga", 0.1667, 0.8333, 0.3688], ["Ga", 0.0, 0.0, 0.3688], ["Ga", 0.1667, 0.3333, 0.3688], ["Ga", 0.3333, 0.6667, 0.3688], ["Ga", 0.3333, 0.1667, 0.3688], ["Ga", 0.5, 0.5, 0.3688], ["Ga", 0.6667, 0.8333, 0.3688], ["Ga", 0.5, 0.0, 0.3688], ["Ga", 0.6667, 0.3333, 0.3688], ["Ga", 0.8333, 0.6667, 0.3688], ["Ga", 0.8333, 0.1667, 0.3688], ["N", 0.1667, 0.6667, 0.3555], ["N", 0.3333, 1.0, 0.3555], ["N", 0.1667, 0.1667, 0.3555], ["N", 0.3333, 0.5, 0.3555], ["N", 0.5, 0.8333, 0.3555], ["N", 0.5, 0.3333, 0.3555], ["N", 0.6667, 0.6667, 0.3555], ["N", 0.8333, 1.0, 0.3555], ["N", 0.6667, 0.1667, 0.3555], ["N", 0.8333, 0.5, 0.3555], ["N", 0.0, 0.8333, 0.3555], ["N", 1.0, 0.3333, 0.3555], ["H", 0.3333, 1.0, 0.3342], ["H", 0.1667, 0.1667, 0.3342], ["H", 0.3333, 0.5, 0.3342], ["H", 0.5, 0.8333, 0.3342], ["H", 0.6667, 0.6667, 0.3342], ["H", 0.6667, 0.1667, 0.3342], ["H", 0.8333, 0.5, 0.3342], ["H", 0.0, 0.8333, 0.3342], ["H", 1.0, 0.3333, 0.3342], ["Ga", 0.0001, 0.5007, 0.0085], ["Ga", 0.1659, 0.834, 0.9924], ["Ga", 0.9996, 0.9984, 0.001], ["Ga", 0.1662, 0.3325, 0.9993], ["Ga", 0.3297, 0.6636, 0.9987], ["Ga", 0.3327, 0.1675, 0.0006], ["Ga", 0.5008, 0.502, 0.0038], ["Ga", 0.6638, 0.8334, 0.9984], ["Ga", 0.4958, 0.9969, 0.0004], ["Ga", 0.6669, 0.3309, 0.9997], ["Ga", 0.8332, 0.6674, 0.9977], ["Ga", 0.8314, 0.1658, 0.0039], ["N", 0.166, 0.6709, 0.0124], ["N", 0.3276, 0.9973, 0.0119], ["N", 0.1664, 0.1677, 0.0134], ["N", 0.3293, 0.4974, 0.0137], ["N", 0.4966, 0.8315, 0.0137], ["N", 0.5016, 0.3332, 0.0139], ["N", 0.6694, 0.6686, 0.0139], ["N", 0.8314, 0.9975, 0.014], ["N", 0.6626, 0.1648, 0.0137], ["N", 0.8305, 0.4977, 0.0135], ["N", 0.0041, 0.8328, 0.0117], ["N", 0.0024, 0.3341, 0.0148], ["Ga", 0.1698, 0.671, 0.0542], ["Ga", 0.3315, 0.9986, 0.0532], ["Ga", 0.1667, 0.1667, 0.0542], ["Ga", 0.3322, 0.4999, 0.0544], ["Ga", 0.5004, 0.8332, 0.0539], ["Ga", 0.5, 0.3328, 0.0546], ["Ga", 0.6682, 0.6683, 0.0542], ["Ga", 0.8326, 0.9979, 0.0545], ["Ga", 0.665, 0.1661, 0.0546], ["Ga", 0.8307, 0.5001, 0.0549], ["Ga", 0.0018, 0.8329, 0.0529], ["Ga", 0.0011, 0.3322, 0.0558], ["N", 0.0, 0.5, 0.0676], ["N", 0.1667, 0.8333, 0.0676], ["N", 0.0, 0.0, 0.0676], ["N", 0.1667, 0.3333, 0.0676], ["N", 0.3333, 0.6667, 0.0676], ["N", 0.3333, 0.1667, 0.0676], ["N", 0.5, 0.5, 0.0676], ["N", 0.6667, 0.8333, 0.0676], ["N", 0.5, 0.0, 0.0676], ["N", 0.6667, 0.3333, 0.0676], ["N", 0.8333, 0.6667, 0.0676], ["N", 0.8333, 0.1667, 0.0676], ["Ga", 0.0, 0.5, 0.1084], ["Ga", 0.1667, 0.8333, 0.1084], ["Ga", 0.0, 0.0, 0.1084], ["Ga", 0.1667, 0.3333, 0.1084], ["Ga", 0.3333, 0.6667, 0.1084], ["Ga", 0.3333, 0.1667, 0.1084], ["Ga", 0.5, 0.5, 0.1084], ["Ga", 0.6667, 0.8333, 0.1084], ["Ga", 0.5, 0.0, 0.1084], ["Ga", 0.6667, 0.3333, 0.1084], ["Ga", 0.8333, 0.6667, 0.1084], ["Ga", 0.8333, 0.1667, 0.1084], ["N", 0.1667, 0.6667, 0.1218], ["N", 0.3333, 1.0, 0.1218], ["N", 0.1667, 0.1667, 0.1218], ["N", 0.3333, 0.5, 0.1218], ["N", 0.5, 0.8333, 0.1218], ["N", 0.5, 0.3333, 0.1218], ["N", 0.6667, 0.6667, 0.1218], ["N", 0.8333, 1.0, 0.1218], ["N", 0.6667, 0.1667, 0.1218], ["N", 0.8333, 0.5, 0.1218], ["N", 0.0, 0.8333, 0.1218], ["N", 1.0, 0.3333, 0.1218], ["Ga", 0.1667, 0.6667, 0.1626], ["Ga", 0.3333, 1.0, 0.1626], ["Ga", 0.1667, 0.1667, 0.1626], ["Ga", 0.3333, 0.5, 0.1626], ["Ga", 0.5, 0.8333, 0.1626], ["Ga", 0.5, 0.3333, 0.1626], ["Ga", 0.6667, 0.6667, 0.1626], ["Ga", 0.8333, 1.0, 0.1626], ["Ga", 0.6667, 0.1667, 0.1626], ["Ga", 0.8333, 0.5, 0.1626], ["Ga", 0.0, 0.8333, 0.1626], ["Ga", 1.0, 0.3333, 0.1626], ["N", 0.0, 0.5, 0.176], ["N", 0.1667, 0.8333, 0.176], ["N", 0.0, 0.0, 0.176], ["N", 0.1667, 0.3333, 0.176], ["N", 0.3333, 0.6667, 0.176], ["N", 0.3333, 0.1667, 0.176], ["N", 0.5, 0.5, 0.176], ["N", 0.6667, 0.8333, 0.176], ["N", 0.5, 0.0, 0.176], ["N", 0.6667, 0.3333, 0.176], ["N", 0.8333, 0.6667, 0.176], ["N", 0.8333, 0.1667, 0.176], ["Ga", 0.0, 0.5, 0.2169], ["Ga", 0.1667, 0.8333, 0.2169], ["Ga", 0.0, 0.0, 0.2169], ["Ga", 0.1667, 0.3333, 0.2169], ["Ga", 0.3333, 0.6667, 0.2169], ["Ga", 0.3333, 0.1667, 0.2169], ["Ga", 0.5, 0.5, 0.2169], ["Ga", 0.6667, 0.8333, 0.2169], ["Ga", 0.5, 0.0, 0.2169], ["Ga", 0.6667, 0.3333, 0.2169], ["Ga", 0.8333, 0.6667, 0.2169], ["Ga", 0.8333, 0.1667, 0.2169], ["N", 0.1667, 0.6667, 0.2302], ["N", 0.3333, 1.0, 0.2302], ["N", 0.1667, 0.1667, 0.2302], ["N", 0.3333, 0.5, 0.2302], ["N", 0.5, 0.8333, 0.2302], ["N", 0.5, 0.3333, 0.2302], ["N", 0.6667, 0.6667, 0.2302], ["N", 0.8333, 1.0, 0.2302], ["N", 0.6667, 0.1667, 0.2302], ["N", 0.8333, 0.5, 0.2302], ["N", 0.0, 0.8333, 0.2302], ["N", 1.0, 0.3333, 0.2302], ["H", 0.3333, 1.0, 0.2515], ["H", 0.1667, 0.1667, 0.2515], ["H", 0.3333, 0.5, 0.2515], ["H", 0.5, 0.8333, 0.2515], ["H", 0.6667, 0.6667, 0.2515], ["H", 0.6667, 0.1667, 0.2515], ["H", 0.8333, 0.5, 0.2515], ["H", 0.0, 0.8333, 0.2515], ["H", 1.0, 0.3333, 0.2515], ["N", 0.0682, 0.967, 0.7353], ["La", 0.8078, 0.7752, 0.6576], ["N", 0.0881, 0.9402, 0.8026], ["O", 0.7686, 0.7371, 0.796], ["O", 0.8688, 0.663, 0.6224], ["O", 0.4078, 0.5491, 0.8167], ["O", 0.2626, 0.9561, 0.8572], ["O", 0.2326, 0.4845, 0.6718], ["N", 0.5316, 0.0108, 0.7429], ["O", 0.1815, 0.8273, 0.6201], ["O", 0.543, 0.7626, 0.7814], ["N", 0.1915, 0.831, 0.9509], ["O", 0.5249, 0.1451, 0.8991], ["Al", 0.9758, 0.1565, 0.9507], ["La", 0.3861, 0.8579, 0.7816], ["La", 0.968, 0.6059, 0.933], ["O", 0.464, 0.6041, 0.9153], ["O", 0.4948, 0.4759, 0.7111], ["La", 0.6421, 0.4794, 0.8065], ["O", 0.6629, 0.5812, 0.8516], ["O", 0.5537, 0.2694, 0.8367], ["La", 0.9917, 0.1099, 0.8726], ["O", 0.5613, 0.9709, 0.8215], ["O", 0.8116, 0.4324, 0.7957], ["La", 0.4983, 0.8333, 0.6502], ["La", 0.1064, 0.4166, 0.7141], ["Al", 0.4464, 0.1192, 0.7448], ["La", 0.7793, 0.218, 0.8128], ["La", 0.4031, 0.3984, 0.6641], ["N", 0.6486, 0.8162, 0.9593], ["O", 0.0498, 0.7782, 0.6663], ["Al", 0.5149, 0.3568, 0.9516], ["Al", 0.939, 0.3724, 0.8799], ["O", 0.1939, 0.6818, 0.8141], ["Al", 0.2128, 0.1167, 0.7146], ["O", 0.8851, 0.9733, 0.6883], ["O", 0.4982, 0.493, 0.7692], ["La", 0.5047, 0.6959, 0.7194], ["O", 0.2592, 0.2551, 0.7405], ["Al", 0.1827, 0.5056, 0.638], ["N", 0.905, 0.8691, 0.8503], ["La", 0.7706, 0.0933, 0.7215], ["O", 0.1342, 0.308, 0.9602], ["Al", 0.492, 0.6525, 0.9516], ["O", 0.9838, 0.538, 0.724], ["N", 0.7381, 0.8662, 0.7375], ["La", 0.0731, 0.2016, 0.7777], ["Al", 0.8914, 0.8834, 0.7197], ["O", 0.4759, 0.3517, 0.9159], ["La", 0.592, 0.768, 0.8325], ["O", 0.1658, 0.2298, 0.8343], ["La", 0.2936, 0.0591, 0.9241], ["La", 0.7361, 0.4776, 0.713], ["O", 0.573, 0.6979, 0.6747], ["La", 0.8266, 0.8339, 0.9342], ["O", 0.3353, 0.6471, 0.6225], ["O", 0.3353, 0.0635, 0.7749], ["O", 0.6772, 0.8086, 0.885], ["O", 0.8492, 0.1874, 0.966], ["Al", 0.5, 0.7481, 0.8959], ["La", 0.4752, 0.9851, 0.8649], ["O", 0.8371, 0.2191, 0.8588], ["O", 0.5122, 0.0322, 0.6255], ["La", 0.1153, 0.7731, 0.7115], ["Al", 0.359, 0.8228, 0.9467], ["O", 0.6518, 0.3269, 0.9605], ["Al", 0.0312, 0.6836, 0.6355], ["O", 0.8504, 0.7138, 0.7073], ["O", 0.9972, 0.0174, 0.9624], ["O", 0.5964, 0.0478, 0.6826], ["O", 0.3732, 0.2221, 0.6244], ["Al", 0.4371, 0.3757, 0.7415], ["N", 0.0271, 0.5181, 0.6284], ["La", 0.2509, 0.0227, 0.6505], ["O", 0.6571, 0.4047, 0.6711], ["Al", 0.9132, 0.8906, 0.8129], ["O", 0.4148, 0.7257, 0.8634], ["O", 0.4529, 0.8638, 0.9123], ["N", 0.8511, 0.6624, 0.9593], ["O", 0.5481, 0.3027, 0.7449], ["La", 0.2663, 0.3811, 0.92], ["Al", 0.7789, 0.7294, 0.872], ["La", 0.6812, 0.128, 0.9326], ["O", 0.1757, 0.1503, 0.902], ["O", 0.0984, 0.3688, 0.8857], ["Al", 0.4061, 0.5763, 0.7804], ["O", 0.4925, 0.4967, 0.964], ["Al", 0.1469, 0.9364, 0.7675], ["O", 0.1622, 0.7864, 0.7605], ["La", 0.0449, 0.5329, 0.7746], ["O", 0.1792, 0.3535, 0.6235], ["N", 0.2148, 0.1891, 0.6794], ["La", 0.0697, 0.7519, 0.8431], ["La", 0.6401, 0.3856, 0.8834], ["O", 0.8413, 0.9945, 0.7968], ["O", 0.8305, 0.3707, 0.907], ["O", 0.0261, 0.3535, 0.8065], ["La", 0.2936, 0.1324, 0.8249], ["O", 0.0284, 0.9989, 0.6265], ["N", 0.3316, 0.6547, 0.9595], ["La", 0.197, 0.4876, 0.8402], ["O", 0.8941, 0.2632, 0.6844], ["O", 0.3649, 0.7961, 0.6966], ["Al", 0.7269, 0.845, 0.7741], ["O", 0.8401, 0.1744, 0.6239], ["La", 0.0058, 0.1646, 0.6555], ["Al", 0.454, 0.9738, 0.7067], ["O", 0.4858, 0.9914, 0.9613], ["N", 0.9563, 0.2625, 0.749], ["O", 0.8481, 0.6681, 0.8977], ["N", 0.2765, 0.5678, 0.7559], ["O", 0.8921, 0.0972, 0.918], ["N", 0.339, 0.0489, 0.7109], ["La", 0.7164, 0.2414, 0.6523], ["O", 0.3551, 0.2043, 0.962], ["O", 0.0065, 0.5305, 0.861], ["O", 0.6834, 0.8348, 0.6245]]}, "structure_after_r2scan": {"lattice_angstrom": [[9.567, 5.524, 0.0], [-9.567, 5.524, 0.0], [0.0, 0.0, 47.907]], "sites_fractional": [["Ga", 0.0058, 0.4994, 0.589], ["Ga", 0.1725, 0.8352, 0.5831], ["Ga", 0.0049, 0.9986, 0.5885], ["Ga", 0.1672, 0.3313, 0.5859], ["Ga", 0.3334, 0.6674, 0.5848], ["Ga", 0.3378, 0.1741, 0.5879], ["Ga", 0.5033, 0.5048, 0.5781], ["Ga", 0.6724, 0.8394, 0.5873], ["Ga", 0.5003, 0.0052, 0.5878], ["Ga", 0.6722, 0.3359, 0.5772], ["Ga", 0.8409, 0.669, 0.5849], ["Ga", 0.8389, 0.168, 0.5866], ["N", 0.1683, 0.6652, 0.571], ["N", 0.3384, 0.0087, 0.5724], ["N", 0.17, 0.1672, 0.5729], ["N", 0.3348, 0.4997, 0.5713], ["N", 0.5028, 0.8373, 0.5734], ["N", 0.5043, 0.3371, 0.5714], ["N", 0.6726, 0.6705, 0.5724], ["N", 0.8393, 0.0015, 0.5729], ["N", 0.6695, 0.167, 0.5721], ["N", 0.8401, 0.5014, 0.5718], ["N", 0.0035, 0.8358, 0.5714], ["N", 0.0028, 0.3351, 0.5723], ["Ga", 0.1663, 0.6659, 0.5313], ["Ga", 0.3344, 0.0014, 0.532], ["Ga", 0.1661, 0.1659, 0.5324], ["Ga", 0.3308, 0.4997, 0.5306], ["Ga", 0.5005, 0.8342, 0.5324], ["Ga", 0.4981, 0.3316, 0.5299], ["Ga", 0.6697, 0.6699, 0.531], ["Ga", 0.8353, 0.0005, 0.5324], ["Ga", 0.6671, 0.1636, 0.531], ["Ga", 0.8375, 0.5026, 0.5308], ["Ga", 0.0012, 0.8354, 0.5315], ["Ga", 0.0001, 0.3341, 0.5322], ["N", 0.0, 0.5, 0.5181], ["N", 0.1667, 0.8333, 0.5181], ["N", 0.0, 0.0, 0.5181], ["N", 0.1667, 0.3333, 0.5181], ["N", 0.3333, 0.6667, 0.5181], ["N", 0.3333, 0.1667, 0.5181], ["N", 0.5, 0.5, 0.5181], ["N", 0.6667, 0.8333, 0.5181], ["N", 0.5, 0.0, 0.5181], ["N", 0.6667, 0.3333, 0.5181], ["N", 0.8333, 0.6667, 0.5181], ["N", 0.8333, 0.1667, 0.5181], ["Ga", 0.0, 0.5, 0.4772], ["Ga", 0.1667, 0.8333, 0.4772], ["Ga", 0.0, 0.0, 0.4772], ["Ga", 0.1667, 0.3333, 0.4772], ["Ga", 0.3333, 0.6667, 0.4772], ["Ga", 0.3333, 0.1667, 0.4772], ["Ga", 0.5, 0.5, 0.4772], ["Ga", 0.6667, 0.8333, 0.4772], ["Ga", 0.5, 0.0, 0.4772], ["Ga", 0.6667, 0.3333, 0.4772], ["Ga", 0.8333, 0.6667, 0.4772], ["Ga", 0.8333, 0.1667, 0.4772], ["N", 0.1667, 0.6667, 0.4639], ["N", 0.3333, 1.0, 0.4639], ["N", 0.1667, 0.1667, 0.4639], ["N", 0.3333, 0.5, 0.4639], ["N", 0.5, 0.8333, 0.4639], ["N", 0.5, 0.3333, 0.4639], ["N", 0.6667, 0.6667, 0.4639], ["N", 0.8333, 1.0, 0.4639], ["N", 0.6667, 0.1667, 0.4639], ["N", 0.8333, 0.5, 0.4639], ["N", 0.0, 0.8333, 0.4639], ["N", 1.0, 0.3333, 0.4639], ["Ga", 0.1667, 0.6667, 0.423], ["Ga", 0.3333, 1.0, 0.423], ["Ga", 0.1667, 0.1667, 0.423], ["Ga", 0.3333, 0.5, 0.423], ["Ga", 0.5, 0.8333, 0.423], ["Ga", 0.5, 0.3333, 0.423], ["Ga", 0.6667, 0.6667, 0.423], ["Ga", 0.8333, 1.0, 0.423], ["Ga", 0.6667, 0.1667, 0.423], ["Ga", 0.8333, 0.5, 0.423], ["Ga", 0.0, 0.8333, 0.423], ["Ga", 1.0, 0.3333, 0.423], ["N", 0.0, 0.5, 0.4097], ["N", 0.1667, 0.8333, 0.4097], ["N", 0.0, 0.0, 0.4097], ["N", 0.1667, 0.3333, 0.4097], ["N", 0.3333, 0.6667, 0.4097], ["N", 0.3333, 0.1667, 0.4097], ["N", 0.5, 0.5, 0.4097], ["N", 0.6667, 0.8333, 0.4097], ["N", 0.5, 0.0, 0.4097], ["N", 0.6667, 0.3333, 0.4097], ["N", 0.8333, 0.6667, 0.4097], ["N", 0.8333, 0.1667, 0.4097], ["Ga", 0.0, 0.5, 0.3688], ["Ga", 0.1667, 0.8333, 0.3688], ["Ga", 0.0, 0.0, 0.3688], ["Ga", 0.1667, 0.3333, 0.3688], ["Ga", 0.3333, 0.6667, 0.3688], ["Ga", 0.3333, 0.1667, 0.3688], ["Ga", 0.5, 0.5, 0.3688], ["Ga", 0.6667, 0.8333, 0.3688], ["Ga", 0.5, 0.0, 0.3688], ["Ga", 0.6667, 0.3333, 0.3688], ["Ga", 0.8333, 0.6667, 0.3688], ["Ga", 0.8333, 0.1667, 0.3688], ["N", 0.1667, 0.6667, 0.3555], ["N", 0.3333, 1.0, 0.3555], ["N", 0.1667, 0.1667, 0.3555], ["N", 0.3333, 0.5, 0.3555], ["N", 0.5, 0.8333, 0.3555], ["N", 0.5, 0.3333, 0.3555], ["N", 0.6667, 0.6667, 0.3555], ["N", 0.8333, 1.0, 0.3555], ["N", 0.6667, 0.1667, 0.3555], ["N", 0.8333, 0.5, 0.3555], ["N", 0.0, 0.8333, 0.3555], ["N", 1.0, 0.3333, 0.3555], ["H", 0.3333, 1.0, 0.3342], ["H", 0.1667, 0.1667, 0.3342], ["H", 0.3333, 0.5, 0.3342], ["H", 0.5, 0.8333, 0.3342], ["H", 0.6667, 0.6667, 0.3342], ["H", 0.6667, 0.1667, 0.3342], ["H", 0.8333, 0.5, 0.3342], ["H", 0.0, 0.8333, 0.3342], ["H", 1.0, 0.3333, 0.3342], ["Ga", 0.9981, 0.4993, 0.0082], ["Ga", 0.1633, 0.8327, 0.9924], ["Ga", 0.9965, 0.9973, 0.001], ["Ga", 0.1633, 0.3309, 0.9991], ["Ga", 0.3278, 0.6625, 0.9991], ["Ga", 0.3297, 0.1656, 0.0008], ["Ga", 0.4985, 0.5001, 0.0037], ["Ga", 0.6611, 0.831, 0.9985], ["Ga", 0.4937, 0.9957, 0.0005], ["Ga", 0.6633, 0.3291, 0.9996], ["Ga", 0.8311, 0.666, 0.9973], ["Ga", 0.8279, 0.1641, 0.0038], ["N", 0.1637, 0.6695, 0.0127], ["N", 0.3259, 0.9963, 0.0123], ["N", 0.1636, 0.1665, 0.0135], ["N", 0.3269, 0.4953, 0.0138], ["N", 0.4951, 0.8306, 0.014], ["N", 0.4988, 0.3316, 0.0141], ["N", 0.6672, 0.6664, 0.014], ["N", 0.8287, 0.9963, 0.0142], ["N", 0.6601, 0.1638, 0.014], ["N", 0.8283, 0.496, 0.0134], ["N", 0.0016, 0.832, 0.0118], ["N", 0.9998, 0.3326, 0.0147], ["Ga", 0.1693, 0.6708, 0.054], ["Ga", 0.3313, 0.9985, 0.0531], ["Ga", 0.1664, 0.1667, 0.0541], ["Ga", 0.3319, 0.4996, 0.0542], ["Ga", 0.5004, 0.8333, 0.0539], ["Ga", 0.4997, 0.3327, 0.0545], ["Ga", 0.668, 0.668, 0.054], ["Ga", 0.8322, 0.9977, 0.0544], ["Ga", 0.6646, 0.166, 0.0545], ["Ga", 0.8303, 0.5, 0.0546], ["Ga", 0.0015, 0.8328, 0.0527], ["Ga", 0.001, 0.3322, 0.0555], ["N", 0.0, 0.5, 0.0676], ["N", 0.1667, 0.8333, 0.0676], ["N", 0.0, 0.0, 0.0676], ["N", 0.1667, 0.3333, 0.0676], ["N", 0.3333, 0.6667, 0.0676], ["N", 0.3333, 0.1667, 0.0676], ["N", 0.5, 0.5, 0.0676], ["N", 0.6667, 0.8333, 0.0676], ["N", 0.5, 0.0, 0.0676], ["N", 0.6667, 0.3333, 0.0676], ["N", 0.8333, 0.6667, 0.0676], ["N", 0.8333, 0.1667, 0.0676], ["Ga", 0.0, 0.5, 0.1084], ["Ga", 0.1667, 0.8333, 0.1084], ["Ga", 0.0, 0.0, 0.1084], ["Ga", 0.1667, 0.3333, 0.1084], ["Ga", 0.3333, 0.6667, 0.1084], ["Ga", 0.3333, 0.1667, 0.1084], ["Ga", 0.5, 0.5, 0.1084], ["Ga", 0.6667, 0.8333, 0.1084], ["Ga", 0.5, 0.0, 0.1084], ["Ga", 0.6667, 0.3333, 0.1084], ["Ga", 0.8333, 0.6667, 0.1084], ["Ga", 0.8333, 0.1667, 0.1084], ["N", 0.1667, 0.6667, 0.1218], ["N", 0.3333, 1.0, 0.1218], ["N", 0.1667, 0.1667, 0.1218], ["N", 0.3333, 0.5, 0.1218], ["N", 0.5, 0.8333, 0.1218], ["N", 0.5, 0.3333, 0.1218], ["N", 0.6667, 0.6667, 0.1218], ["N", 0.8333, 1.0, 0.1218], ["N", 0.6667, 0.1667, 0.1218], ["N", 0.8333, 0.5, 0.1218], ["N", 0.0, 0.8333, 0.1218], ["N", 1.0, 0.3333, 0.1218], ["Ga", 0.1667, 0.6667, 0.1626], ["Ga", 0.3333, 1.0, 0.1626], ["Ga", 0.1667, 0.1667, 0.1626], ["Ga", 0.3333, 0.5, 0.1626], ["Ga", 0.5, 0.8333, 0.1626], ["Ga", 0.5, 0.3333, 0.1626], ["Ga", 0.6667, 0.6667, 0.1626], ["Ga", 0.8333, 1.0, 0.1626], ["Ga", 0.6667, 0.1667, 0.1626], ["Ga", 0.8333, 0.5, 0.1626], ["Ga", 0.0, 0.8333, 0.1626], ["Ga", 1.0, 0.3333, 0.1626], ["N", 0.0, 0.5, 0.176], ["N", 0.1667, 0.8333, 0.176], ["N", 0.0, 0.0, 0.176], ["N", 0.1667, 0.3333, 0.176], ["N", 0.3333, 0.6667, 0.176], ["N", 0.3333, 0.1667, 0.176], ["N", 0.5, 0.5, 0.176], ["N", 0.6667, 0.8333, 0.176], ["N", 0.5, 0.0, 0.176], ["N", 0.6667, 0.3333, 0.176], ["N", 0.8333, 0.6667, 0.176], ["N", 0.8333, 0.1667, 0.176], ["Ga", 0.0, 0.5, 0.2169], ["Ga", 0.1667, 0.8333, 0.2169], ["Ga", 0.0, 0.0, 0.2169], ["Ga", 0.1667, 0.3333, 0.2169], ["Ga", 0.3333, 0.6667, 0.2169], ["Ga", 0.3333, 0.1667, 0.2169], ["Ga", 0.5, 0.5, 0.2169], ["Ga", 0.6667, 0.8333, 0.2169], ["Ga", 0.5, 0.0, 0.2169], ["Ga", 0.6667, 0.3333, 0.2169], ["Ga", 0.8333, 0.6667, 0.2169], ["Ga", 0.8333, 0.1667, 0.2169], ["N", 0.1667, 0.6667, 0.2302], ["N", 0.3333, 1.0, 0.2302], ["N", 0.1667, 0.1667, 0.2302], ["N", 0.3333, 0.5, 0.2302], ["N", 0.5, 0.8333, 0.2302], ["N", 0.5, 0.3333, 0.2302], ["N", 0.6667, 0.6667, 0.2302], ["N", 0.8333, 1.0, 0.2302], ["N", 0.6667, 0.1667, 0.2302], ["N", 0.8333, 0.5, 0.2302], ["N", 0.0, 0.8333, 0.2302], ["N", 1.0, 0.3333, 0.2302], ["H", 0.3333, 1.0, 0.2515], ["H", 0.1667, 0.1667, 0.2515], ["H", 0.3333, 0.5, 0.2515], ["H", 0.5, 0.8333, 0.2515], ["H", 0.6667, 0.6667, 0.2515], ["H", 0.6667, 0.1667, 0.2515], ["H", 0.8333, 0.5, 0.2515], ["H", 0.0, 0.8333, 0.2515], ["H", 1.0, 0.3333, 0.2515], ["N", 0.052, 0.9551, 0.7348], ["La", 0.7923, 0.7615, 0.6583], ["N", 0.0722, 0.9484, 0.8015], ["O", 0.7537, 0.7288, 0.7959], ["O", 0.8617, 0.6593, 0.6222], ["O", 0.3917, 0.5438, 0.8174], ["O", 0.2393, 0.9465, 0.8582], ["O", 0.2182, 0.4758, 0.6722], ["N", 0.5142, 0.9972, 0.7427], ["O", 0.1754, 0.8246, 0.6206], ["O", 0.5253, 0.7495, 0.781], ["N", 0.1892, 0.8304, 0.9518], ["O", 0.5113, 0.1346, 0.899], ["Al", 0.9663, 0.1522, 0.9505], ["La", 0.3668, 0.8449, 0.7817], ["La", 0.9613, 0.6032, 0.9314], ["O", 0.4563, 0.5985, 0.9157], ["O", 0.4779, 0.4662, 0.7123], ["La", 0.6262, 0.4706, 0.807], ["O", 0.652, 0.5714, 0.8527], ["O", 0.5387, 0.2602, 0.8372], ["La", 0.9778, 0.1026, 0.8724], ["O", 0.542, 0.9609, 0.8217], ["O", 0.7946, 0.4224, 0.797], ["La", 0.4874, 0.8257, 0.6506], ["La", 0.0875, 0.4074, 0.7143], ["Al", 0.4303, 0.1069, 0.7448], ["La", 0.7593, 0.2061, 0.8137], ["La", 0.3939, 0.3957, 0.6649], ["N", 0.6452, 0.8076, 0.9598], ["O", 0.0383, 0.771, 0.6665], ["Al", 0.5054, 0.35, 0.9514], ["Al", 0.9254, 0.3643, 0.8811], ["O", 0.1735, 0.6726, 0.8153], ["Al", 0.1967, 0.1059, 0.7148], ["O", 0.8715, 0.961, 0.6878], ["O", 0.4746, 0.4736, 0.7709], ["La", 0.4852, 0.6864, 0.7198], ["O", 0.2438, 0.2405, 0.7412], ["Al", 0.1738, 0.4989, 0.6382], ["N", 0.8882, 0.8625, 0.8496], ["La", 0.7537, 0.0818, 0.7219], ["O", 0.1247, 0.3048, 0.9603], ["Al", 0.4863, 0.6466, 0.9516], ["O", 0.9632, 0.5266, 0.7248], ["N", 0.7224, 0.8561, 0.7373], ["La", 0.0567, 0.1927, 0.7779], ["Al", 0.8751, 0.8718, 0.7195], ["O", 0.4633, 0.3426, 0.9159], ["La", 0.5781, 0.7619, 0.8322], ["O", 0.1565, 0.2295, 0.8373], ["La", 0.2838, 0.0539, 0.9239], ["La", 0.7205, 0.4653, 0.7134], ["O", 0.5548, 0.6824, 0.6746], ["La", 0.8217, 0.8319, 0.9338], ["O", 0.3269, 0.6397, 0.6226], ["O", 0.3201, 0.0505, 0.775], ["O", 0.6676, 0.8026, 0.8855], ["O", 0.8403, 0.1827, 0.9661], ["Al", 0.4917, 0.7421, 0.8962], ["La", 0.4511, 0.9694, 0.8648], ["O", 0.822, 0.2122, 0.8601], ["O", 0.5072, 0.0266, 0.6255], ["La", 0.0985, 0.7619, 0.7123], ["Al", 0.3551, 0.8202, 0.9471], ["O", 0.6413, 0.3202, 0.9609], ["Al", 0.0237, 0.6804, 0.6356], ["O", 0.8344, 0.7018, 0.7075], ["O", 0.9883, 0.0144, 0.9628], ["O", 0.5785, 0.0357, 0.6827], ["O", 0.3675, 0.2174, 0.625], ["Al", 0.4206, 0.3628, 0.7422], ["N", 0.0216, 0.516, 0.6283], ["La", 0.2393, 0.0178, 0.652], ["O", 0.6412, 0.3981, 0.6706], ["Al", 0.8961, 0.8856, 0.8124], ["O", 0.4037, 0.7193, 0.8642], ["O", 0.4461, 0.8579, 0.9129], ["N", 0.8475, 0.6589, 0.9591], ["O", 0.5324, 0.2908, 0.7452], ["La", 0.2559, 0.3748, 0.9195], ["Al", 0.7667, 0.7237, 0.8719], ["La", 0.6733, 0.1233, 0.9316], ["O", 0.158, 0.14, 0.9036], ["O", 0.0848, 0.3632, 0.8872], ["Al", 0.3886, 0.5643, 0.7809], ["O", 0.486, 0.4908, 0.9643], ["Al", 0.1312, 0.9298, 0.7674], ["O", 0.1389, 0.7746, 0.7619], ["La", 0.0248, 0.5203, 0.7754], ["O", 0.1711, 0.3476, 0.6238], ["N", 0.203, 0.1828, 0.68], ["La", 0.0455, 0.7391, 0.8441], ["La", 0.6254, 0.3715, 0.8825], ["O", 0.8161, 0.9834, 0.7973], ["O", 0.8169, 0.3631, 0.908], ["O", 0.007, 0.3421, 0.8076], ["La", 0.2748, 0.1245, 0.8253], ["O", 0.0208, 0.9954, 0.6266], ["N", 0.3289, 0.6531, 0.9603], ["La", 0.1805, 0.4799, 0.8407], ["O", 0.8763, 0.2533, 0.6848], ["O", 0.3471, 0.7847, 0.6963], ["Al", 0.709, 0.8347, 0.7739], ["O", 0.8325, 0.1707, 0.6241], ["La", 0.9954, 0.1576, 0.6562], ["Al", 0.4363, 0.9617, 0.7067], ["O", 0.4834, 0.9869, 0.9619], ["N", 0.9392, 0.2505, 0.7491], ["O", 0.8517, 0.6769, 0.8971], ["N", 0.2589, 0.5566, 0.7565], ["O", 0.8794, 0.0918, 0.9183], ["N", 0.3217, 0.0366, 0.7109], ["La", 0.7007, 0.2303, 0.6526], ["O", 0.347, 0.1988, 0.9625], ["O", 0.9913, 0.5244, 0.8632], ["O", 0.673, 0.8264, 0.6248]]}, "definitions": "The barrier for holes is the channel's valence edge less the insulator's, and that for electrons is the insulator's conduction edge less the channel's. By our own rule, the glass's valence edge passes over one filled level for every 20 anions, which in oxides usually puts it 0.2 to 0.7 eV under the highest, and with nitrogen can put it further. Its conduction edge passes over up to as many empty levels that are spread over fewer than ten atoms.", "run_times": ["r²SCAN and HSE06 on the channel's crystal (4 atoms): 11 s on 16 vCPUs (Intel Xeon).", "melt, quench and vibrations of the glass with PET-MAD, 6 runs (104 atoms): 927 to 2,038 s each on 4 vCPUs (AMD EPYC, Intel Xeon).", "r²SCAN relaxation of the glass in the DFT code, 6 runs (104 atoms): 175 to 790 s each on 16 vCPUs (AMD EPYC, Intel Xeon).", "levels of the glass in the DFT code, once with HSE06 and twice with dielectric-dependent PBE0, 6 runs (104 atoms): 253 to 510 s each on 16 vCPUs (AMD EPYC, Intel Xeon).", "melt and quench of the insulator on the channel with PET-MAD, 10 runs (285 atoms): 691 to 1,553 s each on 16 vCPUs (AMD EPYC, Intel Xeon).", "r²SCAN relaxation of the stack in the DFT code, 10 runs (375 atoms): 500 to 1,918 s each on 16 vCPUs (AMD EPYC, Intel Xeon)."]}